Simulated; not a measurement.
{"formula": "VF5", "space_group": "Pnma", "property": "spin–orbit splittings at the band edges", "method": {"name": "r²SCAN with spin–orbit coupling", "program": "dft", "known_error": "In our tests on 11 semiconductors with no atom heavier than tellurium, r²SCAN's split-off energies were typically 5% under the measured ones (in Carrier and Wei, arXiv:cond-mat/0403409), while its gaps are usually too narrow, and its spin splittings have had only one test against measurement (Sakano et al., arXiv:1205.3005)."}, "notes": ["The bands, and so the gap, were made self-consistent with spin–orbit coupling, with no atom moved.", "The crystal has an inversion, which with time reversal keeps every level twofold, so no band's spins are split.", "Coordinates of k are in the reciprocal axes of the conventional cell.", "The remaining notes are on the crystal's structure and ground state.", "A crystal with this formula and space group has been made, but this one began from another, predicted structure, and needn't have the same arrangement of atoms.", "The gap of a halide in r²SCAN+rVV10 is typically 25 to 35% too narrow, by our tests."], "caution": "The crystal's structure or ground state is in some doubt; see the notes after the results.", "values": {"r²SCAN_gap_without_the_coupling_eV": 3.27, "r²SCAN_gap_with_the_coupling_eV": 3.27, "valence_top_at": "near k = (0.25, 0, 0)", "conduction_bottom_at": "Γ", "valence_spin_splitting_meV": 0, "valence_spin_splitting_coefficient_α_eV_Å": 0, "conduction_spin_splitting_meV": 0, "conduction_spin_splitting_coefficient_α_eV_Å": 0}, "structure": {"cell": {"a": 5.124, "b": 8.302, "c": 7.693}, "sites": [["V", "4c", 0.2347, 0.25, 0.0643], ["F", "4c", 0.0343, 0.25, 0.531], ["F", "4c", 0.0572, 0.25, 0.879], ["F", "4c", 0.4295, 0.25, 0.2943], ["F", "8d", 0.234, 0.0443, 0.1025]], "relaxed_in": "r²SCAN+rVV10", "starting_structure": "a calculated one from the Materials Project"}, "ground_state": {"method": "r²SCAN+rVV10", "program": "dft", "energy_above_hull_meV_per_atom": 10, "magnetic_order": "none"}, "notes_on_the_results": {"notes": ["Without the coupling, neither edge is a threefold level that lies clear of the other bands, so no split-off energy is given.", "The remaining notes are on the crystal's structure and ground state.", "The crystal lies 10 meV per atom above another structure of this formula, a measured one (COD 1533109) in space group Pnma too but with its atoms arranged differently."]}, "run_times": {"this_property": ["r²SCAN single point (24 atoms, 45 k-points): 12 s on 4 vCPUs (AMD EPYC).", "r²SCAN single point (24 atoms, 128 k-points): 9 s on 16 vCPUs (AMD EPYC).", "r²SCAN single point with band energies, 2 runs (24 atoms, 45 k-points): 7 s (bands at 19 k-points) and 10 s (bands at 56 k-points) on 16 vCPUs (AMD EPYC).", "r²SCAN+SOC single point with band energies (24 atoms, 45 k-points, with a search for the band edges over many further k-points): 14 s on 16 vCPUs (AMD EPYC).", "Together these used 11 vCPU-minutes."]}}